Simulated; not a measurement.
{"formula": "Li2CuPuCl8", "space_group": "P-1", "property": "relaxed structure and formation energy", "method": {"name": "r²SCAN+rVV10", "program": "dft", "known_error": "On compounds of Pa to Cm in our tests, with or without rVV10, it missed over 50 measured formation enthalpies by 0.07 to 0.08 eV per atom and 147 volumes by 2.2% on average."}, "notes": ["A learned potential took the relaxation's first steps, and DFT finished it. No distortion of lower symmetry was looked for, except any that an order of spins or orbitals brings, so the crystal may be unstable against one.", "The values with spin–orbit coupling rest on a further run, with no atom moved and the spins started along c. All the others leave it out. With Pa to Cm we haven't tested the coupling's effect on the formation energy against measurement, and it can differ much between functionals and between programs.", "The hull is built from a list of measured and predicted phases of these elements, in the same method. Most of those were relaxed by a learned potential and then loosely by DFT, which in a few left the potential's cell as it was.", "In our tests the cohesive energies of 22 transition metals missed by 0.4 eV per atom on average, and a compound carries its elements' errors in proportion.", "In our tests the cohesive energies of Th to Cm missed by up to 1 eV per atom.", "The density takes Pu's mass number as 244.", "A label such as Cl1 counts that element's sites, in the structure's order.", "The formation energy is relative to bcc Li, fcc Cu, distorted δ-Pu (not its usual form, antiferromagnetic in r²SCAN+rVV10, unlike the real metal) and Cl₂ molecules.", "Our list of phases has no other structure of this formula, so none was compared.", "r²SCAN binds monovalent Cu in halides too weakly against divalent Cu and the metal, by 0.3 to 0.5 eV for each Cu atom in our tests against measurement. So it makes the real CuCl, CuBr and CuI unstable, and halides with less Cu too stable.", "A partly filled 5f shell has several states in r²SCAN, and a calculation can end in one that is up to 0.1 eV per atom above the lowest, with another gap and another ranking of the magnetic orders.", "The moments on plutonium are the spins alone, without the orbital moment, which opposes the spin and is usually as large or larger. The real moments on plutonium, and their order, may be quite different, or they may vanish.", "Plutonium has no stable isotope, so this crystal is radioactive.", "Its gap is called direct or indirect in the zone of the magnetic cell, which is twice as large as the crystal's primitive cell and folds its bands. r²SCAN puts the filled 5f levels of plutonium too high and the empty ones too low, so the real gap may be much wider than r²SCAN's, as it was by 1.5 to 2 eV in our tests of three dioxides.", "r²SCAN+rVV10 can choose the wrong magnetic order, or give one to a crystal that really has none."], "structure": {"cell": {"a": 5.986, "b": 6.282, "c": 7.409, "alpha": 87.27, "beta": 88.38, "gamma": 81.91}, "sites": [["Li", "2i", 0.4766, 0.4729, 0.2324], ["Cu", "1a", 0, 0, 0], ["Pu", "1b", 0, 0, 0.5], ["Cl", "2i", 0.206, 0.1527, 0.768], ["Cl", "2i", 0.2573, 0.1649, 0.2637], ["Cl", "2i", 0.2561, 0.6902, 0.0002], ["Cl", "2i", 0.2606, 0.6374, 0.5071]], "relaxed_in": "r²SCAN+rVV10", "before_relaxation": {"source": "a calculated one from the Alexandria database", "space_group": "P-1", "cell": {"a": 6.462, "b": 6.509, "c": 7.623, "alpha": 85.46, "beta": 86.01, "gamma": 76.66}, "sites": [["Li", "2i", 0.4539, 0.4402, 0.2319], ["Cu", "1a", 0, 0, 0], ["Pu", "1b", 0, 0, 0.5], ["Cl", "2i", 0.1726, 0.1362, 0.7567], ["Cl", "2i", 0.2493, 0.1534, 0.2734], ["Cl", "2i", 0.2694, 0.6911, 0.0028], ["Cl", "2i", 0.2698, 0.641, 0.5195]]}}, "values": {"formation_energy_eV_per_atom": -1.746, "energy_above_hull_meV_per_atom": 60, "cohesive_energy_eV_per_atom": 3.54, "band_gap_eV": 1.04, "gap_is_direct": true, "least_direct_gap_eV": 1.04, "density_g_per_cm3": 3.65, "volume_Å3_per_atom": 22.95, "magnetic_order": "antiferromagnetic", "kind_of_order_is_decided_in_this_method": true, "net_moment_μB_per_formula_unit": 0.0, "formation_energy_with_spin_orbit_eV_per_atom": -1.754, "band_gap_with_spin_orbit_eV": 1.14, "dimensions_of_bonding": 3, "is_polar": false, "nearest_neighbours_Å": {"Cu–Cl": 2.3, "Li–Cl": 2.44, "Pu–Cl": 2.57}, "neighbours": {"Li": "5 Cl at 2.44 to 2.56 Å [LiCl₅ square pyramid]", "Cu": "6 Cl (2 at 2.30, 2 at 2.33 and 2 at 2.84 Å) [CuCl₆ octahedron, uneven bonds]", "Pu": "6 Cl (2 at 2.57, 2 at 2.58 and 2 at 2.65 Å) [PuCl₆ octahedron, angles 86 to 94°]", "Cl1": "1 Cu at 2.33 Å and 1 Pu at 2.65 Å", "Cl2": "1 Li at 2.49 Å, 1 Pu at 2.58 Å and 1 Cu at 2.84 Å", "Cl3": "1 Cu at 2.30 Å and 2 Li at 2.44 and 2.48 Å", "Cl4": "2 Li at 2.53 and 2.56 Å and 1 Pu at 2.57 Å"}, "shortest_distances_of_other_pairs_Å": {"Li–Li": 3.45, "Cu–Pu": 3.7}, "lowest_mixture_of_other_formulas": [{"formula": "PuCl4", "space_group": "C2/c", "share_of_atoms": 0.417, "formation_energy_eV_per_atom": -2.151, "structure_is_by_analogy": true}, {"formula": "LiCl", "space_group": "Fm-3m", "share_of_atoms": 0.333, "formation_energy_eV_per_atom": -2.126, "structure_is_from": "the Materials Project"}, {"formula": "CuCl2", "space_group": "C2/m", "share_of_atoms": 0.25, "formation_energy_eV_per_atom": -0.804, "structure_is_from": "the Materials Project"}], "energy_above_that_mixture_meV_per_atom": 60}, "notes_on_the_results": {"notes": ["Through its 5 Cl, Li shares edges with 2 Li, and corners with 3 Cu and 3 Pu. Through its 6 Cl, Cu shares edges with 2 Pu, and corners with 6 Li. Through its 6 Cl, Pu shares edges with 2 Cu, and corners with 6 Li."]}, "run_times": {"relaxation_and_ground_state": ["The learned potential PET-OMat, first guess at the structure, which DFT may not use (12 atoms): 8 s on 4 vCPUs (Intel Xeon).", "r²SCAN+rVV10 single point, 26 runs (spin-polarised): from 19 s (12 atoms, 48 k-points, light settings) to 2.7 min (24 atoms, 32 k-points, light settings) on 16 vCPUs, summing to 29 min.", "r²SCAN+rVV10 relaxation, 2 runs (12 atoms, spin-polarised): 1.9 min (72 k-points, 2 steps) and 5.0 min (60 k-points, 10 steps) on 16 vCPUs (Intel Xeon).", "r²SCAN+rVV10 single point with band energies, 4 runs (24 atoms, spin-polarised): from 85 s (18 k-points, bands at 12 k-points) to 3.7 min (72 k-points, bands at 105 k-points) on 16 vCPUs (Intel Xeon), summing to 10 min.", "r²SCAN+rVV10+SOC single point with band energies, 2 runs (24 atoms, 18 k-points): 19 min (bands at 12 k-points) and 84 min (with a search for the band edges over many further k-points) on 16 vCPUs (Intel Xeon).", "Together these used 40 vCPU-hours."]}}